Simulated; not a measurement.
{"formula": "NaCr5Se8", "space_group": "C2/m", "property": "electric field gradients and quadrupole couplings", "method": {"name": "r²SCAN", "program": "dft", "known_error": "In our tests on 74 crystals, none a known magnet or with a U, 83 quadrupole couplings lay typically 10% from the measured ones, but small ones can be far off, and in four salts with nearly degenerate d orbitals Fe's Mössbauer splittings were mostly 1.6 to 3 times too large."}, "notes": ["The gradients are for atoms at rest. Vzz is the tensor's principal value of largest size. A coupling is the size of eQVzz/h, for the isotope's tabulated quadrupole moment Q (Stone, IAEA, INDC(NDS)-0833, 2021). A site's number counts its element's sites in the structure's order.", "The gradients are those of the magnetic state, whose order, uneven filling of the orbitals or slight distortion can give a site a gradient or an asymmetry that the structure's symmetry forbids. Where it makes a site's atoms differ, the largest is given. An NQR line leaves out the hyperfine field of that order, which would split it.", "The remaining notes are on the crystal's structure and ground state.", "r²SCAN can choose the wrong magnetic order, or give one to a crystal that really has none."], "caution": "Some of these results are doubtful; see the notes after them.", "structure": {"cell": {"a": 19.059, "b": 3.664, "c": 8.987, "beta": 106.44}, "sites": [["Na", "2a", 0, 0, 0], ["Cr", "2d", 0, 0.5, 0.5], ["Cr", "4i", 0.1561, 0, 0.4664], ["Cr", "4i", 0.2044, 0, 0.8338], ["Se", "4i", 0.0774, 0, 0.6475], ["Se", "4i", 0.2629, 0, 0.3469], ["Se", "4i", 0.3303, 0, 0.0119], ["Se", "4i", 0.4211, 0, 0.6892]], "relaxed_in": "r²SCAN", "starting_structure": "a calculated one from the Materials Project"}, "values": {"sites": {"Na": {"Vzz_1e21_V_per_m2": -0.52, "asymmetry": 0.14, "Vzz_axis": "at 34° to its shortest bond (to Se)", "isotope": "23Na", "quadrupole_coupling_size_MHz": 1.3, "highest_NQR_line_MHz": 0.652}, "Cr1": {"Vzz_1e21_V_per_m2": 0.95, "asymmetry": 0.61, "isotope": "53Cr", "quadrupole_coupling_size_MHz": 3.44, "highest_NQR_line_MHz": 1.82}, "Cr2": {"Vzz_1e21_V_per_m2": -1.09, "asymmetry": 0.4, "isotope": "53Cr", "quadrupole_coupling_size_MHz": 3.94, "highest_NQR_line_MHz": 2.02}, "Cr3": {"Vzz_1e21_V_per_m2": -1.56, "asymmetry": 0.22, "isotope": "53Cr", "quadrupole_coupling_size_MHz": 5.65, "highest_NQR_line_MHz": 2.85}, "Se1": {"Vzz_1e21_V_per_m2": 3.84, "asymmetry": 0.68}, "Se2": {"Vzz_1e21_V_per_m2": -3.81, "asymmetry": 0.65}, "Se3": {"Vzz_1e21_V_per_m2": 3.81, "asymmetry": 0.97}, "Se4": {"Vzz_1e21_V_per_m2": 3.23, "asymmetry": 0.75}}}, "ground_state": {"method": "r²SCAN", "program": "dft", "energy_above_hull_meV_per_atom": 15, "magnetic_order": "ferromagnetic"}, "notes_on_the_results": {"notes": ["Where the asymmetry is near 1, Vzz's sign and axis say little.", "The remaining notes are on the crystal's structure and ground state.", "Without a U, the gap in r²SCAN of a compound with moments on an open d shell can be several times too narrow."]}, "run_times": {"this_property": ["r²SCAN single point with electric field gradients (14 atoms, 150 k-points, spin-polarised): 41 s on 16 vCPUs (AMD EPYC)."]}}